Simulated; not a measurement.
{"formula": "InGaBi2", "space_group": "I-42d", "property": "relaxed structure and formation energy", "method": {"name": "r²SCAN+rVV10", "program": "our DFT code", "known_error": "On compounds with a large volume per atom in our tests, it missed measured formation enthalpies by 0.06 eV per atom and volumes by 1.7% on average. Its competing phases and elements may have used one too. Put on one zero, their energies agreed within 0.13 meV per atom in nine of ten, but about one magnetic run in fifty ended in another state."}, "notes": ["A learned potential took the relaxation's first steps, and DFT finished it. No distortion of lower symmetry was looked for, except any that an order of spins or orbitals brings, so the crystal may be unstable against one.", "The hull is built from a list of measured and predicted phases of these elements, in the same method. Most of those were relaxed by a learned potential and then loosely by DFT, which in a few left the potential's cell as it was.", "Without spin–orbit coupling, which lowers free atoms of Tl, Pb, Bi and Po, the cohesive energy is too high.", "The formation energy is relative to fcc In, α-Ga and rhombohedral Bi.", "Our list of phases has no other structure of this formula, so none was compared."], "caution": "Some of these results are doubtful; see the notes after them.", "values": {"formation_energy_eV_per_atom": -0.013, "energy_above_hull_meV_per_atom": 6, "cohesive_energy_eV_per_atom": 2.71, "band_gap_eV": 0.0, "states_at_fermi_level_per_eV_per_atom": 0.03, "unenhanced_sommerfeld_coefficient_mJ_per_K2_per_mol_of_atoms": 0.08, "density_g_per_cm3": 7.25, "volume_Å3_per_atom": 34.52, "magnetic_order": "none", "formation_energy_with_spin_orbit_eV_per_atom": 0.001, "band_gap_with_spin_orbit_eV": 0.0, "states_at_fermi_level_with_spin_orbit_per_eV_per_atom": 0.1, "dimensions_of_bonding": 3, "is_polar": false, "nearest_neighbours_Å": {"Ga–Bi": 2.74, "In–Bi": 2.9}, "neighbours": {"In": "4 Bi at 2.90 Å [tetrahedron]", "Ga": "4 Bi at 2.74 Å [tetrahedron]", "Bi": "2 Ga at 2.74 Å and 2 In at 2.90 Å"}, "lowest_mixture_of_other_formulas": [{"formula": "InBi", "space_group": "F-43m", "share_of_atoms": 0.5, "formation_energy_eV_per_atom": -0.04, "structure_is_from": "the Materials Project"}, {"formula": "Bi", "share_of_atoms": 0.25}, {"formula": "Ga", "share_of_atoms": 0.25}], "energy_above_that_mixture_meV_per_atom": 6}, "structure": {"cell": {"a": 6.527, "c": 12.965}, "sites": [["In", "4a", 0, 0, 0], ["Ga", "4b", 0, 0, 0.5], ["Bi", "8d", 0.2719, 0.25, 0.125]], "relaxed_in": "r²SCAN+rVV10", "before_relaxation": {"source": "a calculated one from the Alexandria database", "space_group": "I-42d", "cell": {"a": 6.662, "c": 13.228}, "sites": [["In", "4a", 0, 0, 0], ["Ga", "4b", 0, 0, 0.5], ["Bi", "8d", 0.2711, 0.25, 0.125]]}}, "notes_on_the_results": {"notes": ["The values with spin–orbit coupling rest on a further run, with no atom moved. All the others leave it out. In our tests on six compounds, our DFT code and VASP differed by 0.01 eV per atom on average in the coupling's effect on the formation energy. The coupling's change in the states at the Fermi level is only rough, above all near a band's edge, since its tetrahedra aren't corrected for the bands' curvature. The states vary steeply with energy near the Fermi level, so their average can be far from the density at that level itself.", "The states at the Fermi level are averaged over about 0.1 eV. Its bands overlap so little that this average may be what gives it most of them, so they and the Sommerfeld coefficient are only rough.", "The InBi in the mixture lies 13 meV per atom below a measured form, which is in space group P4/nmm (COD 9008957).", "No moments survive from a start with parallel spins.", "It has no gap, as the valence and conduction bands overlap, by at least 0.04 eV.", "With spin–orbit coupling it has no gap, as the valence and conduction bands overlap by at least 0.61 eV. Without it there is none, as they overlap by at least 0.04 eV. The two overlaps come from different k-points, so a change in them needn't all be the coupling's.", "Its bands, in r²SCAN+rVV10, touch or overlap only slightly, and that functional can close a real gap."]}, "run_times": {"relaxation_and_ground_state": ["The learned potential PET-MAD, first guess at the structure, which DFT may not use (8 atoms): 13 s on 4 vCPUs (Intel Xeon).", "Our DFT code, r²SCAN+rVV10 single point, 4 runs (8 atoms): from 10 s (147 k-points, light settings) to 18 s (392 k-points) on 4 vCPUs (AMD EPYC), summing to 55 s.", "Our DFT code, r²SCAN+rVV10 relaxation (8 atoms, 147 k-points, 5 steps): 7 s on 16 vCPUs (AMD EPYC).", "Our DFT code, r²SCAN+rVV10 single point with band energies, 2 runs (8 atoms, 200 k-points): 12 s (bands at 90 k-points) and 23 s (bands at 278 k-points) on 16 vCPUs (AMD EPYC).", "Our DFT code, r²SCAN+rVV10 single point with band energies (8 atoms, 200 k-points, bands at 8 k-points): 12 s on 4 vCPUs (AMD EPYC).", "Our DFT code, r²SCAN+rVV10 single point with density of states (8 atoms, 75 k-points, 600-point k-mesh for the density of states): 34 s on 4 vCPUs (AMD EPYC).", "Our DFT code, r²SCAN+rVV10+SOC single point with density of states (8 atoms, 75 k-points, 600-point k-mesh for the density of states): 20 s on 16 vCPUs (AMD EPYC).", "Our DFT code, r²SCAN+rVV10+SOC single point with band energies (8 atoms, 75 k-points, bands at 10 k-points): 15 s on 16 vCPUs (AMD EPYC).", "Together these used 28 vCPU-minutes."]}}